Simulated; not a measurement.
{"formula": "Li2PmTbTe4", "space_group": "P2/m", "property": "electric field gradients and quadrupole couplings", "method": {"name": "r²SCAN+rVV10", "program": "our DFT code", "known_error": "In our tests on 74 crystals, 83 quadrupole couplings of various elements lay typically 10% from the measured ones, and within 25% four times in five, though small ones can be far off."}, "notes": ["The gradients are for atoms at rest. Vzz is the tensor's principal value of largest size. A coupling is the size of eQVzz/h, for the isotope's tabulated quadrupole moment Q (Stone, IAEA, INDC(NDS)-0833, 2021). A site's number counts its element's sites in the structure's order.", "Spin–orbit coupling is left out, which can move the gradients at and beside Te. In our tests it moved some heavy elements' by next to nothing, and Bi's in Bi₂Se₃ by over half.", "Any hyperfine field from the 4f moments of Pm and Tb is left out.", "The remaining notes are on the crystal's structure and ground state.", "Pm and Tb are calculated as trivalent, with their 4f electrons held in the core, so those moments and levels are left out. Their PAW files are pslibrary's, regenerated with an added f projector that was set by agreement with VASP.", "Without spin–orbit coupling, a narrow gap in r²SCAN+rVV10 of a compound of Sb, Te, Hg or Tl can be too wide as well as too narrow.", "With spin–orbit coupling a gap in r²SCAN+rVV10 is usually too narrow, so it needn't be nearer the real one than the gap without.", "The ground state's values with spin–orbit coupling are our DFT code's without it, plus the changes that VASP finds in r²SCAN, since our DFT code can't add it with our PAW files that hold 4f electrons in the core."], "caution": "The crystal's structure or ground state is in some doubt; see the notes after the results.", "structure": {"cell": {"a": 7.471, "b": 4.371, "c": 7.574, "beta": 109.73}, "sites": [["Li", "1a", 0, 0, 0], ["Li", "1f", 0, 0.5, 0.5], ["Pm", "1e", 0.5, 0.5, 0], ["Tb", "1g", 0.5, 0, 0.5], ["Te", "2m", 0.2404, 0, 0.7421], ["Te", "2n", 0.2431, 0.5, 0.2523]], "relaxed_in": "r²SCAN+rVV10", "starting_structure": "a calculated one from the Alexandria database"}, "values": {"sites": {"Li1": {"Vzz_1e21_V_per_m2": 0.009, "asymmetry": 0.08, "Vzz_axis": "at 52° to its shortest bond (to Te)", "isotope": "7Li", "quadrupole_coupling_size_MHz": 0.0084, "highest_NQR_line_MHz": 0.0042}, "Li2": {"Vzz_1e21_V_per_m2": 0.009, "asymmetry": 0.11, "Vzz_axis": "at 54° to its shortest bond (to Te)", "isotope": "7Li", "quadrupole_coupling_size_MHz": 0.0083, "highest_NQR_line_MHz": 0.0042}, "Pm": {"Vzz_1e21_V_per_m2": null}, "Tb": {"Vzz_1e21_V_per_m2": null}, "Te1": {"Vzz_1e21_V_per_m2": 1.56, "asymmetry": 0.34}, "Te2": {"Vzz_1e21_V_per_m2": -1.63, "asymmetry": 0.62}}}, "ground_state": {"method": "r²SCAN+rVV10", "program": "our DFT code", "energy_above_hull_meV_per_atom": 0, "magnetic_order_without_4f_moments": "none"}, "notes_on_the_results": {"notes": ["In 10²¹ V/m², Vzz comes out as −0.59 (asymmetry 0.13) at Pm and −1.16 (asymmetry 0.25) at Tb. That isn't given as a value, since the 4f electrons are frozen as a round shell, which leaves out their own gradient.", "The remaining notes are on the crystal's structure and ground state.", "The ground state's band edges weren't searched for again with spin–orbit coupling, so its gap with that may be too wide."]}, "run_times": {"this_property": ["Our DFT code, r²SCAN+rVV10 single point with electric field gradients (8 atoms, 168 k-points): 26 s on 4 vCPUs (Intel Xeon)."]}}